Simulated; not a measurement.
{"material": "Mo₀.₅W₀.₅S₂ on ZrSe₂", "family": "stacked monolayers of transition-metal dichalcogenides", "design": {"first": "ZrSe2", "second": "Mo0.5W0.5S2"}, "what": "The band offsets of one monolayer on another. The barrier for an electron is the second sheet's conduction edge less the first's, and for a hole the first's valence edge less the second's. Where a sheet's two faces are of different elements, the one named last faces the other sheet. A polar sheet's free structure may be given either way up. No sheet's stability was tested. Structures are Cartesian, in Å.", "method": "Each free sheet is relaxed in r²SCAN+rVV10 within its structure type, after a rough relaxation in PBEsol. Its band edges against the vacuum are HSE06's, with r²SCAN's shift by spin–orbit coupling. A slightly strained common cell, relaxed in r²SCAN+rVV10, adds the dipole that joining makes. It stands for a twisted or incommensurate stack, on which the spacing and binding depend. The sheets' mixing of states and screening of each other are left out, as are excitons, and an alloy is one ordered cell. All is in VASP, without spin polarisation.", "check_against_measurements": {"summary": "Five measured barriers for electrons, all between dichalcogenides of Mo, W or Pt, were missed by 0.07 eV on average, and the difference between two that share a sheet by 0.13 eV, against 0.29 for predicting no change. Three are differences of excitons' energies that neglect their binding, so are probably too small (Baranowski 2017, Catanzaro 2023, Zhao 2024), one is converted from a valence offset (Li 2021, with Goryca 2019's gaps), and the only one from tunnelling spectra was missed by 0.26 eV (Zhang 2025). No polar sheet, no sheet of Zr, Hf or Pd, and no gap or binding energy was checked.", "properties": {"barrier for electrons": {"bar": "missed, with only five measured junctions and four independent changes, where it asks for six of each (their error in a change was 0.13 eV, against 0.29 for predicting none)", "least_change_taken_as_resolved": "0.3 eV"}}, "failed": {"barrier for holes": "an error in a change of 1.12 eV, against a bar of 0.35 and 1.07 for predicting no change, mostly through three doubtful measurements among nine"}}, "caution": "Some of these results are doubtful; see the notes after them.", "first": {"name": "ZrSe2", "formula": "ZrSe2", "structure_type": "octahedra, like CdI₂", "edges_against_the_facing_vacuum_eV": {"r2SCAN": {"valence": -5.984, "conduction": -5.126}, "HSE06": {"valence": -6.212, "conduction": -4.981}, "HSE06_with_spin_orbit_shift": {"valence": -6.053, "conduction": -4.978}}, "edges_in_this_cell's_zone": ["Γ", "M"], "gap_eV": 1.075, "least_direct_gap_eV": 1.757, "vacuum_rise_from_far_to_facing_side_eV": -0.0, "before_relaxing": {"symbols": ["Se", "Zr", "Se"], "cell": [[3.8896, 0.0, 0.0], [-1.9448, 3.368492, 0.0], [0.0, 0.0, 17.069465]], "positions": [[0.0, 2.245662, 7.0], [0.0, 0.0, 8.534733], [1.9448, 1.122831, 10.069465]]}, "relaxed": {"symbols": ["Se", "Zr", "Se"], "cell": [[3.796468, 0.0, 0.0], [-1.898234, 3.287837, 0.0], [0.0, 0.0, 17.132523]], "positions": [[-0.0, 2.191892, 7.0], [-0.0, 0.0, 8.566262], [1.898234, 1.095946, 10.132523]]}}, "second": {"name": "Mo0.5W0.5S2", "formula": "MoWS4", "structure_type": "trigonal prisms, with the metals ordered in a 2×2 cell", "edges_against_the_facing_vacuum_eV": {"r2SCAN": {"valence": -6.015, "conduction": -4.175}, "HSE06": {"valence": -6.237, "conduction": -4.026}, "HSE06_with_spin_orbit_shift": {"valence": -6.098, "conduction": -4.047}}, "edges_in_this_cell's_zone": ["K", "K"], "gap_eV": 2.051, "least_direct_gap_eV": 2.051, "vacuum_rise_from_far_to_facing_side_eV": 0.0, "before_relaxing": {"symbols": ["S", "Mo", "S", "S", "Mo", "S", "S", "W", "S", "S", "W", "S"], "cell": [[6.3142, 0.0, 0.0], [-3.1571, 5.468258, 0.0], [0.0, 0.0, 17.153204]], "positions": [[-0.0, 1.822753, 7.0], [0.0, 0.0, 8.576602], [-0.0, 1.822753, 10.153204], [-1.57855, 4.556881, 7.0], [-1.57855, 2.734129, 8.576602], [-1.57855, 4.556881, 10.153204], [3.1571, 1.822753, 7.0], [3.1571, 0.0, 8.576602], [3.1571, 1.822753, 10.153204], [1.57855, 4.556881, 7.0], [1.57855, 2.734129, 8.576602], [1.57855, 4.556881, 10.153204]]}, "relaxed": {"symbols": ["S", "Mo", "S", "S", "Mo", "S", "S", "W", "S", "S", "W", "S"], "cell": [[6.349885, 0.000298, 0.0], [-3.174685, 5.498715, 0.0], [0.0, 0.0, 17.119215]], "positions": [[0.002468, 1.83433, 7.0], [0.004849, 0.0028, 8.559608], [0.002468, 1.83433, 10.119215], [-1.584874, 4.583688, 7.0], [-1.582493, 2.752157, 8.559608], [-1.584874, 4.583688, 10.119215], [3.172849, 1.831845, 7.001734], [-0.004997, 5.49583, 8.559608], [3.172849, 1.831845, 10.117481], [1.585507, 4.581203, 7.001734], [1.582345, 2.746472, 8.559608], [1.585507, 4.581203, 10.117481]]}}, "alignment": "type I, with both carriers lowest in ZrSe₂", "barriers_from_first_into_second_eV": {"electron": 0.896, "hole": 0.08}, "stack": {"principal_strains": [[0.0077, 0.0076], [-0.0074, -0.0075]], "spacing_A": 3.402, "rigid_binding_meV_per_A2": 15.6, "rise_of_second_sheet_by_the_dipole_eV": -0.035, "before_relaxing": {"symbols": ["Se", "Zr", "Se", "Se", "Zr", "Se", "Se", "Zr", "Se", "Se", "Zr", "Se", "Se", "Zr", "Se", "Se", "Zr", "Se", "Se", "Zr", "Se", "Se", "Zr", "Se", "Se", "Zr", "Se", "Se", "Zr", "Se", "Se", "Zr", "Se", "Se", "Zr", "Se", "Se", "Zr", "Se", "Se", "Zr", "Se", "Se", "Zr", "Se", "Se", "Zr", "Se", "Se", "Zr", "Se", "Se", "Zr", "Se", "Se", "Zr", "Se", "S", "Mo", "S", "S", "Mo", "S", "S", "W", "S", "S", "W", "S", "S", "Mo", "S", "S", "Mo", "S", "S", "W", "S", "S", "W", "S", "S", "Mo", "S", "S", "Mo", "S", "S", "W", "S", "S", "W", "S", "S", "Mo", "S", "S", "Mo", "S", "S", "W", "S", "S", "W", "S", "S", "Mo", "S", "S", "Mo", "S", "S", "W", "S", "S", "W", "S", "S", "Mo", "S", "S", "Mo", "S", "S", "W", "S", "S", "W", "S", "S", "Mo", "S", "S", "Mo", "S", "S", "W", "S", "S", "W", "S"], "cell": [[16.674988, 0.0, 0.0], [8.337789, 14.440228, 0.0], [0.0, 0.0, 23.590738]], "positions": [[14.919808, 4.053397, 7.0], [17.113881, 3.80006, 8.566262], [16.236291, 5.826759, 10.132523], [11.409254, 2.533373, 7.0], [13.603326, 2.280036, 8.566262], [12.725737, 4.306735, 10.132523], [7.898699, 1.013349, 7.0], [10.092772, 0.760012, 8.566262], [9.215182, 2.786711, 10.132523], [18.869256, 9.373482, 7.0], [21.063329, 9.120144, 8.566262], [20.185739, 11.146843, 10.132523], [15.358701, 7.853457, 7.0], [17.552774, 7.60012, 8.566262], [16.675184, 9.626819, 10.132523], [11.848147, 6.333433, 7.0], [14.04222, 6.080096, 8.566262], [13.16463, 8.106795, 10.132523], [8.337592, 4.813409, 7.0], [10.531665, 4.560072, 8.566262], [9.654075, 6.586771, 10.132523], [4.827037, 3.293385, 7.0], [7.02111, 3.040048, 8.566262], [6.14352, 5.066747, 10.132523], [1.316482, 1.773361, 7.0], [3.510555, 1.520024, 8.566262], [2.632965, 3.546723, 10.132523], [14.480915, 0.253337, 7.0], [0.0, 0.0, 8.566262], [15.797398, 2.026699, 10.132523], [19.308149, 13.173542, 7.0], [21.502222, 12.920204, 8.566262], [12.286843, 0.506675, 10.132523], [15.797595, 11.653518, 7.0], [17.991667, 11.40018, 8.566262], [17.114078, 13.426879, 10.132523], [12.28704, 10.133494, 7.0], [14.481113, 9.880156, 8.566262], [13.603523, 11.906855, 10.132523], [8.776485, 8.613469, 7.0], [10.970558, 8.360132, 8.566262], [10.092968, 10.386831, 10.132523], [5.26593, 7.093445, 7.0], [7.460003, 6.840108, 8.566262], [6.582413, 8.866807, 10.132523], [18.430363, 5.573421, 7.0], [3.949448, 5.320084, 8.566262], [19.746846, 7.346783, 10.132523], [12.725933, 13.933554, 7.0], [14.920006, 13.680216, 8.566262], [5.704627, 1.266687, 10.132523], [9.215378, 12.41353, 7.0], [11.409451, 12.160192, 8.566262], [10.531861, 14.186891, 10.132523], [22.379811, 10.893506, 7.0], [7.898896, 10.640168, 8.566262], [23.696294, 12.666867, 10.132523], [19.960159, 8.764858, 16.590738], [20.552953, 10.483398, 15.03113], [19.960159, 8.764858, 13.471523], [3.880643, 5.670523, 16.590738], [21.148425, 7.389064, 15.03113], [3.880643, 5.670523, 13.471523], [16.987638, 9.797291, 16.589004], [18.777613, 5.328363, 15.03113], [16.987638, 9.797291, 13.473257], [17.583109, 6.702956, 16.589004], [18.182142, 8.422698, 15.03113], [17.583109, 6.702956, 13.473257], [14.004848, 10.827748, 16.590738], [14.597643, 12.546288, 15.03113], [14.004848, 10.827748, 13.471523], [14.60032, 7.733413, 16.590738], [15.193114, 9.451954, 15.03113], [14.60032, 7.733413, 13.471523], [11.032327, 11.860181, 16.589004], [12.822302, 7.391252, 15.03113], [11.032327, 11.860181, 13.473257], [11.627798, 8.765846, 16.589004], [12.226831, 10.485587, 15.03113], [11.627798, 8.765846, 13.473257], [15.195793, 4.639079, 16.590738], [15.788587, 6.357619, 15.03113], [15.195793, 4.639079, 13.471523], [15.791264, 1.544744, 16.590738], [16.384059, 3.263285, 15.03113], [15.791264, 1.544744, 13.471523], [12.223271, 5.671512, 16.589004], [14.013246, 1.202583, 15.03113], [12.223271, 5.671512, 13.473257], [12.818742, 2.577177, 16.589004], [13.417775, 4.296918, 15.03113], [12.818742, 2.577177, 13.473257], [9.240482, 6.701968, 16.590738], [9.833276, 8.420508, 15.03113], [9.240482, 6.701968, 13.471523], [9.835953, 3.607633, 16.590738], [10.428748, 5.326174, 15.03113], [9.835953, 3.607633, 13.471523], [6.26796, 7.734401, 16.589004], [8.057936, 3.265473, 15.03113], [6.26796, 7.734401, 13.473257], [6.863432, 4.640067, 16.589004], [7.462464, 6.359808, 15.03113], [6.863432, 4.640067, 13.473257], [10.431426, 0.513299, 16.590738], [11.02422, 2.231839, 15.03113], [10.431426, 0.513299, 13.471523], [19.364687, 11.859192, 16.590738], [19.957481, 13.577733, 15.03113], [19.364687, 11.859192, 13.471523], [7.458904, 1.545732, 16.589004], [17.586669, 11.517032, 15.03113], [7.458904, 1.545732, 13.473257], [16.392165, 12.891625, 16.589004], [8.653408, 0.171139, 15.03113], [16.392165, 12.891625, 13.473257], [4.476115, 2.576189, 16.590738], [5.068909, 4.294729, 15.03113], [4.476115, 2.576189, 13.471523], [13.409376, 13.922082, 16.590738], [5.664381, 1.200395, 15.03113], [13.409376, 13.922082, 13.471523], [18.178582, 3.608622, 16.589004], [11.631358, 13.579922, 15.03113], [18.178582, 3.608622, 13.473257], [2.099065, 0.514287, 16.589004], [2.698098, 2.234028, 15.03113], [2.099065, 0.514287, 13.473257], [8.049538, 12.890637, 16.590738], [25.31732, 14.609178, 15.03113], [8.049538, 12.890637, 13.471523], [8.645009, 9.796303, 16.590738], [9.237803, 11.514844, 15.03113], [8.645009, 9.796303, 13.471523], [21.752004, 13.923071, 16.589004], [6.866991, 9.454142, 15.03113], [21.752004, 13.923071, 13.473257], [22.347476, 10.828736, 16.589004], [22.946508, 12.548477, 15.03113], [22.347476, 10.828736, 13.473257]]}, "relaxed": {"symbols": ["Se", "Zr", "Se", "Se", "Zr", "Se", "Se", "Zr", "Se", "Se", "Zr", "Se", "Se", "Zr", "Se", "Se", "Zr", "Se", "Se", "Zr", "Se", "Se", "Zr", "Se", "Se", "Zr", "Se", "Se", "Zr", "Se", "Se", "Zr", "Se", "Se", "Zr", "Se", "Se", "Zr", "Se", "Se", "Zr", "Se", "Se", "Zr", "Se", "Se", "Zr", "Se", "Se", "Zr", "Se", "Se", "Zr", "Se", "Se", "Zr", "Se", "S", "Mo", "S", "S", "Mo", "S", "S", "W", "S", "S", "W", "S", "S", "Mo", "S", "S", "Mo", "S", "S", "W", "S", "S", "W", "S", "S", "Mo", "S", "S", "Mo", "S", "S", "W", "S", "S", "W", "S", "S", "Mo", "S", "S", "Mo", "S", "S", "W", "S", "S", "W", "S", "S", "Mo", "S", "S", "Mo", "S", "S", "W", "S", "S", "W", "S", "S", "Mo", "S", "S", "Mo", "S", "S", "W", "S", "S", "W", "S", "S", "Mo", "S", "S", "Mo", "S", "S", "W", "S", "S", "W", "S"], "cell": [[16.674988, 0.0, 0.0], [8.337789, 14.440228, 0.0], [0.0, 0.0, 23.65045]], "positions": [[14.919429, 4.054652, 7.000775], [17.113159, 3.800443, 8.556805], [16.234734, 5.82787, 10.113881], [11.40979, 2.533381, 7.000319], [13.603051, 2.279277, 8.55604], [12.726841, 4.306206, 10.113576], [7.897901, 1.013438, 7.000443], [10.092353, 0.759919, 8.555573], [9.211787, 2.783709, 10.110526], [18.870169, 9.373933, 7.001123], [21.063441, 9.119646, 8.557065], [20.188613, 11.142689, 10.111301], [15.358379, 7.852408, 7.000909], [17.55261, 7.59954, 8.556297], [16.67262, 9.62566, 10.102733], [11.849044, 6.333229, 7.000666], [14.04179, 6.080345, 8.557454], [13.163492, 8.107425, 10.113965], [8.3375, 4.813046, 7.0], [10.532406, 4.559528, 8.556836], [9.657393, 6.585244, 10.10319], [4.826738, 3.292426, 7.000496], [7.020552, 3.039841, 8.556874], [6.139917, 5.069528, 10.107581], [1.31627, 1.773687, 7.001492], [3.510374, 1.520392, 8.556759], [2.635985, 3.54625, 10.111386], [14.480779, 0.252176, 7.00105], [0.0002, -0.000308, 8.559588], [15.797759, 2.030707, 10.104033], [19.308638, 13.173387, 7.000602], [21.502361, 12.919845, 8.55663], [12.286279, 0.507253, 10.113597], [15.796885, 11.653859, 7.001426], [17.992287, 11.400294, 8.557241], [17.118695, 13.429218, 10.109044], [12.286774, 10.133403, 7.000266], [14.480712, 9.880238, 8.556731], [13.603258, 11.91087, 10.111746], [8.776068, 8.614324, 7.000831], [10.970732, 8.360293, 8.556348], [10.094157, 10.386979, 10.113622], [5.266017, 7.093886, 7.000512], [7.460013, 6.840434, 8.55707], [6.583479, 8.870049, 10.112173], [18.42985, 5.573131, 7.000286], [3.949193, 5.32042, 8.555456], [19.745331, 7.344457, 10.113883], [12.727222, 13.933846, 7.000647], [14.920093, 13.680565, 8.557414], [5.704744, 1.266262, 10.11538], [9.215468, 12.41378, 7.00083], [11.409574, 12.160304, 8.55559], [10.532178, 14.182038, 10.107414], [22.379468, 10.893013, 7.000611], [7.89923, 10.640555, 8.556475], [23.691644, 12.666578, 10.111432], [19.96233, 8.764819, 16.647627], [20.553499, 10.484585, 15.078157], [19.960805, 8.768112, 13.509863], [3.881404, 5.670379, 16.643932], [4.47304, 7.388807, 15.077917], [3.882759, 5.669268, 13.506387], [16.987793, 9.797473, 16.648875], [18.777602, 5.328722, 15.076607], [16.988254, 9.797606, 13.524112], [17.582171, 6.701264, 16.645639], [18.183562, 8.422513, 15.081683], [17.583729, 6.704859, 13.510978], [14.005218, 10.828165, 16.647636], [14.596058, 12.545703, 15.079602], [14.00785, 10.823737, 13.51355], [14.60015, 7.732966, 16.647243], [15.194098, 9.450704, 15.082238], [14.605414, 7.732545, 13.509], [11.031007, 11.859786, 16.644525], [12.822814, 7.391934, 15.076272], [11.032729, 11.861962, 13.50997], [11.628209, 8.76535, 16.645188], [12.226133, 10.485275, 15.078122], [11.625361, 8.765548, 13.510205], [15.195205, 4.639336, 16.645755], [15.78937, 6.356948, 15.077729], [15.194774, 4.637465, 13.507423], [15.792115, 1.544229, 16.650145], [16.383099, 3.263108, 15.081246], [15.792166, 1.541512, 13.521563], [12.223256, 5.672148, 16.642432], [14.012133, 1.201684, 15.080973], [12.221129, 5.674612, 13.509156], [12.818152, 2.578174, 16.645826], [13.41629, 4.297063, 15.07614], [12.817415, 2.575253, 13.510254], [9.240838, 6.702071, 16.65045], [9.832976, 8.421721, 15.081244], [9.238806, 6.703845, 13.522115], [9.837758, 3.608137, 16.648044], [10.429405, 5.327669, 15.081551], [9.839541, 3.611316, 13.514975], [6.265017, 7.735446, 16.647073], [8.059294, 3.263921, 15.08069], [6.266128, 7.73021, 13.514495], [6.861791, 4.6386, 16.646673], [7.460657, 6.359339, 15.084063], [6.867215, 4.637962, 13.518786], [10.430946, 0.514012, 16.646779], [11.024961, 2.231634, 15.078773], [10.431697, 0.51304, 13.507743], [19.365737, 11.859967, 16.647087], [19.957747, 13.578931, 15.07866], [19.362657, 11.862702, 13.513182], [7.458805, 1.544226, 16.644892], [17.586173, 11.517759, 15.081973], [7.459139, 1.544535, 13.50862], [16.390423, 12.892164, 16.644065], [8.652914, 0.170674, 15.077187], [16.387507, 12.888292, 13.516203], [4.478229, 2.577023, 16.647719], [5.069463, 4.294173, 15.078079], [4.476472, 2.576981, 13.50761], [13.409405, 13.922097, 16.647224], [5.664721, 1.200607, 15.077418], [13.409183, 13.922872, 13.50731], [18.177821, 3.610163, 16.645911], [11.630647, 13.580668, 15.0796], [18.173667, 3.607815, 13.5153], [2.098098, 0.515445, 16.6481], [2.697904, 2.236098, 15.081147], [2.098037, 0.518541, 13.519857], [8.050667, 12.889562, 16.645523], [0.305982, 0.168707, 15.083295], [8.055259, 12.891573, 13.51258], [8.645746, 9.797282, 16.648148], [9.238974, 11.513947, 15.077941], [8.643153, 9.79442, 13.509523], [21.751072, 13.921328, 16.645802], [6.865703, 9.453754, 15.078684], [21.753791, 13.922325, 13.51134], [22.346985, 10.829574, 16.644128], [22.947513, 12.548072, 15.076773], [22.347266, 10.828559, 13.506886]]}}, "notes_on_the_results": {"warnings": ["One barrier is too near zero for this method to settle the type of alignment."]}, "run_times": ["r²SCAN+rVV10 relaxation of a free sheet in VASP, on 8×8 k-points (3 atoms): 303 s on 16 vCPUs (Intel Xeon).", "r²SCAN and HSE06 bands of a free sheet in VASP, on 12×12 k-points (3 atoms): 206 s on 16 vCPUs (AMD EPYC).", "r²SCAN bands of a free sheet with spin–orbit coupling in VASP, on 24×24 k-points (3 atoms): 168 s on 16 vCPUs (AMD EPYC).", "r²SCAN+rVV10 relaxation of a free sheet in VASP, on 5×5 k-points (12 atoms): 887 s on 16 vCPUs (AMD EPYC).", "r²SCAN and HSE06 bands of a free sheet in VASP, on 6×6 k-points (12 atoms): 373 s on 60 vCPUs (Intel Xeon).", "r²SCAN bands of a free sheet with spin–orbit coupling in VASP, on 6×6 k-points (12 atoms): 262 s on 60 vCPUs (Intel Xeon).", "r²SCAN+rVV10 search for the stack's spacing in VASP, on 2×2 k-points (141 atoms): 6,575 s on 60 vCPUs (AMD EPYC).", "r²SCAN+rVV10 relaxation of the stack in VASP, on 2×2 k-points (141 atoms): 6,039 s on 60 vCPUs (AMD EPYC).", "r²SCAN+rVV10 energy and dipole of the stack in VASP, on 2×2 k-points (141 atoms): 3,099 s on 60 vCPUs (AMD EPYC).", "r²SCAN+rVV10 energy and dipole of the stack's lower sheet in VASP, on 2×2 k-points (57 atoms): 1,205 s on 60 vCPUs (AMD EPYC).", "r²SCAN+rVV10 energy and dipole of the stack's upper sheet in VASP, on 2×2 k-points (84 atoms): 1,371 s on 60 vCPUs (AMD EPYC)."]}